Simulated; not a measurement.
{"formula": "YAl3(BO3)4", "space_group": "R32", "property": "the elastic constants, and the bulk, shear and Young's moduli", "method": {"name": "small strains, starting from the crystal as relaxed in revPBE+D3", "program": "our DFT code", "run_in": "revPBE+D3", "as_run": ["Our DFT code strained the relaxed crystal, in revPBE+D3."], "by_quantity": ["bulk modulus: revPBE+D3, Hill's mean"], "in_general": "The cell is strained slightly along each independent direction, its atoms are relaxed, and the elastic constants are read from the stresses, in the ground state's own method and magnetic order. The moduli are Hill's means for a dense polycrystal at 0 K. They say how a perfect crystal gives at first, and nothing of when it yields or breaks. Our DFT code, VASP or ABINIT gives the forces and stresses, and our own scripts fit the constants to them. Outside our DFT code they also relax the atoms, and they correct VASP's stress for its cutoff."}, "notes": ["Our DFT code strained the relaxed crystal, in revPBE+D3."], "structure": {"cell": {"a": 9.335, "c": 7.24}, "sites": [["Y", "3a", 0, 0, 0], ["Al", "9d", 0.4447, 0, 0], ["B", "3b", 0, 0, 0.5], ["B", "9e", 0.5568, 0, 0.5], ["O", "9e", 0.1487, 0, 0.5], ["O", "9e", 0.4084, 0, 0.5], ["O", "18f", 0.0329, 0.8164, 0.1875]], "relaxed_in": "revPBE+D3", "starting_structure": "a calculated one from the Materials Project"}, "values": {"bulk_modulus_in_GPa": 194, "shear_modulus_in_GPa": 86, "Young's_modulus_in_GPa": 225}, "notes_on_the_results": {"notes": ["Elastic constants in GPa (atoms relaxed under strains of about 1%, x along a and y in the plane of a and b): C₁₁ = 396, C₁₂ = 198, C₁₃ = 93.5, C₃₃ = 260, C₄₄ = 69.6, C₁₄ = 24.0.", "A polycrystal, by Hill's mean: bulk modulus 194 GPa, shear modulus 86.2 GPa, Young's modulus 225 GPa, Poisson's ratio 0.31."]}, "run_times": {"this_calculation": ["Our DFT code, revPBE+D3 relaxation in a fixed cell for the elastic constants, 4 runs (20 atoms, 100 k-points): from 14 s to 26 s (both of those: 6 steps) on 16 vCPUs, summing to 83 s.", "Our DFT code, revPBE+D3 relaxation in a fixed cell for the elastic constants (20 atoms, 100 k-points, 3 steps): 13 s on 4 vCPUs (AMD EPYC).", "Together these used 23 vCPU-minutes."]}}